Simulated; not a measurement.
{"formula": "FeN2F2", "space_group": "C2/m", "property": "effective masses", "method": {"name": "r²SCAN+rVV10 without spin–orbit coupling or phonons, as the bare bands' conductivity masses, averaged over each edge's carriers at 300 K", "program": "The DFT code and BoltzTraP2 26.3.1"}, "notes": ["The layers lie in the ab plane.", "A carrier's mass is the harmonic mean over directions.", "The distance to the next band is the least at one k-point, among the states within 0.1 eV of the edge.", "The masses are averaged over magnetic domains.", "The moments are held in their order, which a real crystal may have lost at 300 K. Another order, even of nearly the same energy, can halve or double a heavy mass.", "Values are capped at 50 mₑ. A heavier mass is only rough, and the interpolation's noise can make it far too light.", "The remaining notes are on the crystal's structure and ground state.", "Without a U, the gap in r²SCAN+rVV10 of a compound with moments on an open d shell can be several times too narrow.", "r²SCAN+rVV10 can choose the wrong magnetic order, or give one to a crystal that really has none."], "caution": "Some of these results are doubtful; see the notes after them.", "values": {"electron_mass_mₑ": 41, "electron_masses_by_direction_mₑ": {"along a": 23, "along b": 35, "normal to the ab plane": "over 50"}, "electron_mass_within_layers_mₑ": 28, "electron_density_of_states_mass_mₑ": 23, "effective_density_of_conduction_states_at_300_K_per_cm3": 2.7e+21, "distance_to_the_next_conduction_band_of_its_spin_eV": 0.16, "hole_mass_mₑ": "over 50", "hole_masses_by_direction_mₑ": {"along a": 41, "along b": "over 50", "normal to the ab plane": "over 50"}, "hole_mass_within_layers_mₑ": "over 50", "hole_density_of_states_mass_mₑ": 41, "effective_density_of_valence_states_at_300_K_per_cm3": 6.6e+21, "distance_to_the_next_valence_band_of_its_spin_eV": 2.05}, "structure": {"cell": {"a": 5.752, "b": 3.249, "c": 7.926, "beta": 107.34}, "sites": [["Fe", "2a", 0, 0, 0], ["N", "4i", 0.4974, 0, 0.4314], ["F", "4i", 0.2894, 0, 0.8847]], "relaxed_in": "r²SCAN+rVV10", "starting_structure": "a calculated one from the Alexandria database"}, "ground_state": {"method": "r²SCAN+rVV10", "program": "dft", "energy_above_hull_meV_per_atom": 87, "magnetic_order": "antiferromagnetic"}, "notes_on_the_results": {"notes": ["Electrons: 23.3 mₑ along a, 35.0 along b and 810 normal to the ab plane, with a harmonic mean of 41.2. Within the layers the mass runs from 23.3 mₑ along a to 35.0 along b, with a harmonic mean of 27.9. Their density-of-states mass, with all bands and valleys, is 22.6 mₑ. At the edge's own wavevector, the next band of its spin lies 0.28 eV higher. Among the states within 0.1 eV of the edge, that vertical distance falls to about 0.16 eV.", "Holes: 41.3 mₑ along a, 120 along b and 950 normal to the ab plane, with a harmonic mean of 90. Within the layers the mass runs from 41.3 mₑ along a to 120 along b, with a harmonic mean of 62, or 45.3 with the heavier counted as 50. Their density-of-states mass, with all bands and valleys, is 41.2 mₑ. At the edge's own wavevector, the next band of its spin lies 2.20 eV lower. Among the states within 0.1 eV of the edge, that vertical distance falls to about 2.05 eV.", "HSE06 puts a band edge in another valley, so the masses may differ from these.", "The gap of these bands, 1.29 eV, is well under HSE06's, 4.24, but HSE06 can overstate the gaps of such compounds, so either may be the nearer.", "The magnetic cell is twice as large as the crystal's primitive cell. That folds the bands, so the next band can be the same one, brought from another wavevector.", "The remaining notes are on the crystal's structure and ground state.", "In its magnetic order, a distortion strains the crystal by up to 2.6% and shifts atoms by up to 0.07 Å, which is averaged out in the structure that is given."], "on_the_method": {"known_error": "We have no test on magnets or on bands as narrow as its electrons' and holes', whose masses depend strongly on the functional, and whose real carriers often hop as small polarons."}}, "run_times": {"this_property": ["r²SCAN+rVV10 single point with band energies, 5 runs (10 atoms, 280 k-points, spin-polarised): from 13 s (bands at 40 k-points) to 23 s (bands at 202 k-points) on 16 vCPUs (AMD EPYC), summing to 94 s.", "BoltzTraP2, band interpolation and Boltzmann transport (10 atoms, 6 bands, 202 irreducible k-points): 7 s on 4 vCPUs (Intel Xeon).", "Together these used 26 vCPU-minutes."]}}